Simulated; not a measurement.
{"formula": "Ga2Si2O7", "space_group": "P2_1/c", "property": "point defect", "of": {"defect": "N on O's site", "site": ["O", "4e", 0.1029, 0.2091, 0.3102]}, "method": {"name": "HSE06 supercell at one k-point, with the atoms held where r²SCAN left them after a search in PBEsol, and corrected for its size", "program": "VASP 6.6.1, with our DFT code for the band gap and the permittivities, and pydefect 0.10.1 for the correction"}, "notes": ["Only the nearest neighbours are listed, so longer bonds may be left out.", "The remaining notes are on the crystal's structure and ground state.", "The gap in r²SCAN is typically 20 to 30% too narrow, by our tests."], "caution": "Some of these results are doubtful; see the notes after them.", "structure": {"cell": {"a": 4.74, "b": 9.414, "c": 5.525, "beta": 102.31}, "sites": [["Ga", "4e", 0.3486, 0.1823, 0.6462], ["Si", "4e", 0.152, 0.6014, 0.3321], ["O", "2a", 0, 0, 0], ["O", "4e", 0.1029, 0.2091, 0.3102], ["O", "4e", 0.2991, 0.5085, 0.1506], ["O", "4e", 0.4044, 0.7018, 0.502]], "relaxed_in": "r²SCAN", "starting_structure": "a calculated one from the Alexandria database"}, "values": {"host_band_gap_eV": 5.83, "stable_charges": [0, -1], "further_charges_may_be_stable": true, "transition_levels": [{"charges": "0/-1", "above_valence_band_eV": 2.83, "below_conduction_band_eV": 3.0}]}, "ground_state": {"method": "r²SCAN", "program": "our DFT code", "energy_above_hull_meV_per_atom": 32, "magnetic_order": "none"}, "notes_on_the_results": {"notes": ["Charges from +1 to −1 were calculated, in a supercell of 88 atoms whose images lie 9.9 Å apart. There, at one mean-value k-point, away from Γ, VASP relaxed ten defect structures with PBEsol, and then, with r²SCAN, the best at each charge that the defect held. A relaxation stops, often at its first step in the second functional, once it is predicted to gain under 4 meV more in the first or 8 meV in the second, and that gain is counted. One that runs out of steps may have up to 50 meV left. The size correction (after Kumagai and Oba) uses a static permittivity of 6.6 to 10.4 by axis. Of three sites it is on the one that is lowest at a charge of −1, by 0.07 and 0.58 eV in PBEsol. Its other charges were started only there, and on another site its levels may differ. Of the four sites that O has, only three were calculated.", "VASP then ran HSE06 on three of the defect's structures and on the perfect cell, with the atoms held. Those are the states that were stable in r²SCAN or might become so, and the hybrid hasn't tested any other charge. The valence-band top is the perfect cell's highest level, moved by r²SCAN's step from its k-point to the true top, and the gap of 5.8 eV is HSE06's by our DFT code.", "The study in r²SCAN has these doubts. At a charge of +1, but for the move of the valence-band top to HSE06's, holes are bound hardly more deeply than in the perfect crystal, if at all, and may lie on the host. So that charge isn't counted. Whether a charge more positive than 0 is stable isn't known, since that turns on an energy that this method can't give. The hybrid ran only on its structures, so a level beside a charge of +1 isn't settled here either.", "As the Fermi level rises through the gap, the defect's charge goes from 0 to −1. (0/−1) lies 2.83 eV above the valence-band top and 3.00 eV below the conduction-band bottom. No positive state was found to be stable in the gap (though the crossing (+1/0) lies only 0.46 eV inside the valence band).", "Counting from the valence-band top, the study from r²SCAN's energies, in the same gap, has (+1/0) at 0.18 eV; (0/−1) at 2.90 eV. Not all of that study's levels are settled.", "At a charge of −1, it has 1 Si at 1.65 Å and 2 Ga at 1.85 to 1.89 Å, where O had 1 Si at 1.64 Å and 2 Ga at 1.92 to 1.99 Å. At a charge of 0, with one unpaired electron and 83% of the atoms' spin on one N, it has 1 Si at 1.72 Å and 2 Ga at 1.93 to 1.98 Å, where O had 1 Si at 1.64 Å and 2 Ga at 1.92 to 1.99 Å.", "At a charge of +1, HSE06 leaves a force of 1.3 eV/Å, net of any in the perfect cell, on an atom of a localised state that misses being stable by 0.46 eV, so that state might gain up to some tenths of an eV by relaxing.", "HSE06 often makes so wide a gap too narrow, by a few tenths of an eV or, in the widest, by over 2 eV, so levels may lie further from one edge or both than is given, and one just inside the true gap may be missed.", "The remaining notes are on the crystal's structure and ground state.", "Learned potentials relaxed some other structures of this formula and put them higher, and DFT didn't calculate them, so one may still be lower."], "on_the_method": {"known_error": "Only two deep acceptors' levels were checked, which were 0.06 and 0.13 eV deeper than measured."}}, "run_times": {"this_property": ["Our DFT code, r²SCAN single point (22 atoms, 40 k-points): 8 s on 4 vCPUs (Intel Xeon 6975P-C).", "Our DFT code, HSE06 single point with band energies (22 atoms, 24 k-points, bands at 3 k-points): 76 s on 16 vCPUs (AMD EPYC).", "Our DFT code, r²SCAN single point with band energies (22 atoms, 90 k-points, bands at 4 k-points): 5 s on 16 vCPUs (AMD EPYC).", "Our DFT code, r²SCAN DFPT Γ-point phonons, permittivity and Born charges with their ground state (22 atoms, 40 k-points, further k-points of its own for the field's response): 28 s on 16 vCPUs (AMD EPYC).", "pydefect, finite-size charge corrections, 12 runs: 2 to 3 s each on 4 vCPUs, summing to 33 s.", "Its runs, timed or not, include those on the perfect crystal, and the semilocal search for the defect's structures."]}}